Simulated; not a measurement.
{"material": "amorphous Nb₀.₇Si₀.₃O₁.₄₃N₀.₆₁ on InP", "family": "amorphous insulators on silicon, germanium and other cubic channels", "design": {"channel": "InP", "host": "Nb", "guest": "Si", "share": 0.3, "nitrogen": 0.3}, "what": "one cell of amorphous Nb₀.₇Si₀.₃O₁.₄₃N₀.₆₁", "formula": "Nb24N20O50Si10", "method": "Quenched from the melt with the learned potential PET-MAD, which also gave the vibrations, and relaxed with its cell in r²SCAN (our DFT code). The gap with vibrations is from one snapshot, so its difference from the gap at rest is noisy. A gap is at Γ. It passes over one filled level for every 20 anions, and up to as many empty ones that are spread over fewer than ten atoms. The optical permittivity is from r²SCAN in VASP.", "check_against_measurements": {"summary": "This method failed its check, against internal photoemission from one group on 12 channels and photoemission from seven groups on silicon. Between channels, a change in the insulator's conduction edge over the channel's valence edge was 0.68 eV off (root mean square), where 0.5 was allowed and predicting no change gives 0.70. A change of insulator was 0.69 eV off for electrons, against 0.64, and 0.87 for holes, against 0.92. Without silica, both were about twice as far off as predicting no change. Against internal photoemission, the conduction edges of insulators other than silica lay 0.5 eV too low on silicon, on average, and 0.5 eV too high on germanium. Barriers for holes were 0.7 eV too high on average, and Al₂O₃'s and HfO₂'s on silicon 0.9 to 2.3 eV too high. Nine of the alloy channels weren't compared, SiGe among them. The channel's gap, which the barrier for electrons subtracts, is unchecked, as are the density, the permittivity and the bonds.", "properties": {}}, "caveats": ["By our own rule, a cell is partly crystallised if its cations' strongest Bragg peak is over half a perfect crystal's. Glassy ones have 0.15 to 0.4 of it, and some lie between.", "The hybrid's gaps of these glasses can miss those of real films by about 2 eV either way. Silica's is 9.9 eV against a measured 8.9 (Afanas'ev and Stesmans, 2000)."], "quench_ps": 13.8, "partly_crystallised": false, "gap_ev": {"r2scan": 2.484, "hse06": 3.286, "dielectric_dependent_pbe0": 3.98, "dielectric_dependent_pbe0_with_vibrations": 3.776}, "cations": {"Nb": {"anions_around": 5.292, "median_bond_angstrom": 1.981}, "Si": {"anions_around": 4.0, "median_bond_angstrom": 1.636}}, "largest_force_left_ev_angstrom": 0.047, "structure_from_learned_potential": {"lattice_angstrom": [[11.98, 0.0, 0.0], [0.0, 11.98, 0.0], [0.0, 0.0, 11.98]], "sites_fractional": [["N", 0.12, 0.8658, 0.5914], ["Nb", 0.63, 0.6655, 0.0205], ["Nb", 0.19, 0.9978, 0.6385], ["O", 0.1384, 0.1183, 0.5534], ["Nb", 0.4082, 0.9723, 0.011], ["O", 0.7337, 0.6784, 0.7458], ["O", 0.6529, 0.1068, 0.7933], ["Nb", 0.5988, 0.9107, 0.2124], ["O", 0.0341, 0.4152, 0.6181], ["O", 0.3108, 0.5769, 0.3628], ["Nb", 0.8112, 0.1607, 0.5303], ["O", 0.5588, 0.0078, 0.9694], ["N", 0.6641, 0.7952, 0.1242], ["O", 0.91, 0.0142, 0.8327], ["O", 0.2652, 0.3318, 0.0048], ["Nb", 0.6023, 0.7834, 0.7399], ["O", 0.5459, 0.528, 0.3458], ["O", 0.1603, 0.4991, 0.0906], ["Nb", 0.204, 0.1985, 0.063], ["O", 0.8767, 0.8931, 0.1807], ["O", 0.8245, 0.4183, 0.6864], ["Nb", 0.9606, 0.3848, 0.7815], ["N", 0.3349, 0.8655, 0.9244], ["O", 0.8126, 0.6642, 0.2436], ["N", 0.0821, 0.1534, 0.986], ["O", 0.3882, 0.3397, 0.3349], ["O", 0.1439, 0.298, 0.4273], ["O", 0.4139, 0.5354, 0.5778], ["O", 0.9597, 0.483, 0.4148], ["O", 0.3491, 0.6856, 0.7408], ["Nb", 0.8648, 0.7443, 0.1247], ["Si", 0.7129, 0.3855, 0.6089], ["Si", 0.6133, 0.9907, 0.8475], ["O", 0.2741, 0.7338, 0.1868], ["O", 0.63, 0.4632, 0.6862], ["N", 0.4945, 0.2692, 0.7419], ["O", 0.4487, 0.6965, 0.0619], ["Si", 0.2214, 0.6401, 0.4458], ["N", 0.02, 0.7089, 0.0956], ["Nb", 0.86, 0.9738, 0.3192], ["O", 0.4778, 0.3433, 0.5143], ["O", 0.3473, 0.4568, 0.825], ["N", 0.2427, 0.6346, 0.9511], ["N", 0.9205, 0.2511, 0.4575], ["O", 0.9124, 0.2723, 0.8652], ["Si", 0.5927, 0.1811, 0.6944], ["Nb", 0.0262, 0.1223, 0.8396], ["O", 0.5627, 0.2047, 0.3477], ["O", 0.0482, 0.2386, 0.7203], ["Nb", 0.8338, 0.9289, 0.7151], ["Nb", 0.4107, 0.382, 0.6885], ["O", 0.6683, 0.6782, 0.4409], ["Nb", 0.6382, 0.6706, 0.283], ["Si", 0.4554, 0.2487, 0.4133], ["N", 0.5182, 0.7402, 0.6082], ["Nb", 0.0512, 0.2169, 0.3191], ["O", 0.1183, 0.719, 0.4073], ["O", 0.9162, 0.8701, 0.4295], ["Si", 0.4453, 0.0367, 0.5312], ["Si", 0.0283, 0.517, 0.5245], ["N", 0.7375, 0.4076, 0.473], ["N", 0.5, 0.7473, 0.282], ["N", 0.4322, 0.9076, 0.1532], ["N", 0.7, 0.2437, 0.6237], ["Si", 0.4064, 0.764, 0.1758], ["Nb", 0.0141, 0.7835, 0.5207], ["O", 0.3012, 0.7134, 0.528], ["O", 0.3215, 0.1, 0.0269], ["Nb", 0.4251, 0.4764, 0.4112], ["O", 0.5043, 0.939, 0.4586], ["O", 0.8891, 0.5101, 0.8537], ["Nb", 0.7418, 0.534, 0.7959], ["Nb", 0.617, 0.8227, 0.4933], ["O", 0.718, 0.901, 0.8379], ["Nb", 0.1638, 0.6528, 0.0957], ["Nb", 0.1394, 0.2793, 0.5836], ["Nb", 0.8464, 0.3697, 0.3728], ["N", 0.752, 0.085, 0.4068], ["N", 0.1442, 0.0352, 0.7831], ["N", 0.7011, 0.8713, 0.6135], ["O", 0.6193, 0.575, 0.1467], ["Nb", 0.3768, 0.719, 0.897], ["O", 0.975, 0.3207, 0.2472], ["N", 0.6693, 0.0506, 0.2086], ["Si", 0.6819, 0.1596, 0.3001], ["N", 0.9745, 0.071, 0.3107], ["N", 0.2768, 0.3124, 0.6407], ["O", 0.3468, 0.9872, 0.6086], ["O", 0.5415, 0.0927, 0.6062], ["Nb", 0.2275, 0.4682, 0.9301], ["O", 0.1029, 0.4376, 0.8481], ["O", 0.9225, 0.8194, 0.6738], ["O", 0.7554, 0.2703, 0.2729], ["O", 0.5232, 0.9235, 0.7719], ["O", 0.6867, 0.8594, 0.3413], ["O", 0.3906, 0.1382, 0.4561], ["O", 0.6581, 0.5225, 0.9215], ["Si", 0.3948, 0.6689, 0.6144], ["O", 0.1751, 0.1904, 0.2167], ["O", 0.7895, 0.6849, 0.9942], ["O", 0.1628, 0.5336, 0.5056], ["O", 0.8763, 0.0466, 0.6159], ["O", 0.9827, 0.6337, 0.5759], ["N", 0.5442, 0.7116, 0.8754]]}, "structure_after_r2scan": {"lattice_angstrom": [[11.746, -0.038, -0.084], [-0.038, 12.168, -0.401], [-0.084, -0.401, 11.662]], "sites_fractional": [["N", 0.1244, 0.8803, 0.5585], ["Nb", 0.6105, 0.6492, 0.0125], ["Nb", 0.1865, 0.0147, 0.6217], ["O", 0.1443, 0.1326, 0.5381], ["Nb", 0.4118, 0.9492, 0.9815], ["O", 0.7355, 0.6917, 0.7405], ["O", 0.6422, 0.1114, 0.8301], ["Nb", 0.6016, 0.9027, 0.1937], ["O", 0.0277, 0.4326, 0.6223], ["O", 0.2963, 0.5581, 0.3433], ["Nb", 0.8225, 0.185, 0.5477], ["O", 0.5815, 0.9987, 0.0156], ["N", 0.6646, 0.7841, 0.1046], ["O", 0.8957, 0.0344, 0.85], ["O", 0.297, 0.3206, 0.0107], ["Nb", 0.6, 0.7875, 0.7516], ["O", 0.541, 0.5241, 0.3367], ["O", 0.1814, 0.4858, 0.1021], ["Nb", 0.2245, 0.1905, 0.0542], ["O", 0.8807, 0.8784, 0.1776], ["O", 0.8077, 0.4462, 0.7179], ["Nb", 0.9668, 0.3941, 0.7861], ["N", 0.3172, 0.838, 0.914], ["O", 0.7985, 0.659, 0.2451], ["N", 0.0917, 0.1761, 0.9746], ["O", 0.3893, 0.3239, 0.3193], ["O", 0.1593, 0.3069, 0.4174], ["O", 0.4139, 0.5426, 0.555], ["O", 0.9493, 0.4868, 0.4168], ["O", 0.3272, 0.6731, 0.7198], ["Nb", 0.8603, 0.7319, 0.126], ["Si", 0.7031, 0.3809, 0.6376], ["Si", 0.6233, 0.9956, 0.8842], ["O", 0.2676, 0.7357, 0.1858], ["O", 0.5909, 0.4499, 0.6711], ["N", 0.4856, 0.2673, 0.7534], ["O", 0.4384, 0.6809, 0.0502], ["Si", 0.2136, 0.6344, 0.4293], ["N", 0.0085, 0.6795, 0.1033], ["Nb", 0.853, 0.9771, 0.314], ["O", 0.4748, 0.343, 0.5067], ["O", 0.3713, 0.4738, 0.8415], ["N", 0.2226, 0.6198, 0.9498], ["N", 0.944, 0.2491, 0.4561], ["O", 0.9089, 0.2942, 0.8727], ["Si", 0.5957, 0.181, 0.7225], ["Nb", 0.013, 0.1389, 0.8323], ["O", 0.5599, 0.1902, 0.3366], ["O", 0.0293, 0.2499, 0.7059], ["Nb", 0.835, 0.9448, 0.7148], ["Nb", 0.4324, 0.3889, 0.6957], ["O", 0.657, 0.6803, 0.4482], ["Nb", 0.6308, 0.6656, 0.2885], ["Si", 0.4542, 0.2428, 0.4066], ["N", 0.5091, 0.7554, 0.6126], ["Nb", 0.0621, 0.2109, 0.313], ["O", 0.1053, 0.705, 0.3888], ["O", 0.9054, 0.8729, 0.4262], ["Si", 0.4479, 0.0453, 0.5403], ["Si", 0.0228, 0.5298, 0.5296], ["N", 0.7542, 0.3636, 0.5019], ["N", 0.4967, 0.7485, 0.2735], ["N", 0.4329, 0.8955, 0.1333], ["N", 0.7097, 0.2469, 0.6709], ["Si", 0.4011, 0.762, 0.1663], ["Nb", 0.0096, 0.7894, 0.5073], ["O", 0.3025, 0.7164, 0.5022], ["O", 0.3234, 0.0752, 0.9983], ["Nb", 0.4171, 0.4675, 0.3977], ["O", 0.4985, 0.9439, 0.46], ["O", 0.9395, 0.5397, 0.8607], ["Nb", 0.7864, 0.5799, 0.8298], ["Nb", 0.609, 0.8322, 0.4955], ["O", 0.7194, 0.9041, 0.8437], ["Nb", 0.161, 0.6368, 0.1018], ["Nb", 0.1404, 0.2961, 0.5762], ["Nb", 0.8567, 0.3548, 0.3805], ["N", 0.7546, 0.1009, 0.4277], ["N", 0.1246, 0.0477, 0.7663], ["N", 0.6967, 0.8889, 0.6174], ["O", 0.6089, 0.5668, 0.1365], ["Nb", 0.354, 0.6928, 0.8805], ["O", 0.9822, 0.3103, 0.244], ["N", 0.6996, 0.0322, 0.2232], ["Si", 0.689, 0.153, 0.3073], ["N", 0.9695, 0.0722, 0.3036], ["N", 0.2754, 0.3369, 0.6409], ["O", 0.3484, 0.0032, 0.6211], ["O", 0.5514, 0.0928, 0.6211], ["Nb", 0.2454, 0.4511, 0.9411], ["O", 0.1223, 0.4089, 0.8541], ["O", 0.9316, 0.8411, 0.6706], ["O", 0.7587, 0.2612, 0.2728], ["O", 0.5106, 0.93, 0.825], ["O", 0.6789, 0.8504, 0.3356], ["O", 0.3937, 0.1388, 0.4613], ["O", 0.6636, 0.5242, 0.9051], ["Si", 0.3901, 0.6724, 0.5969], ["O", 0.1871, 0.1739, 0.2077], ["O", 0.7903, 0.6757, 0.975], ["O", 0.1591, 0.5416, 0.5067], ["O", 0.8805, 0.0651, 0.6298], ["O", 0.9778, 0.6483, 0.5778], ["N", 0.5296, 0.7008, 0.8582]]}, "run_times": ["r²SCAN and HSE06 on the channel's crystal in our DFT code (8 atoms): 28 s on 16 vCPUs (AMD EPYC).", "melt, quench and vibrations of the glass with PET-MAD, 6 runs (104 atoms): 1,892 to 3,090 s each on 4 vCPUs (AMD EPYC).", "r²SCAN relaxation of the glass in our DFT code, 6 runs (104 atoms): 329 to 1,751 s each on 16 vCPUs (AMD EPYC, Intel Xeon).", "levels of the glass in our DFT code, once with HSE06 and twice with dielectric-dependent PBE0, 6 runs (104 atoms): 271 to 624 s each on 16 vCPUs (Intel Xeon).", "melt and quench of the insulator on the channel with PET-MAD, 10 runs (251 atoms): 1,198 to 1,576 s each on 16 vCPUs (AMD EPYC).", "r²SCAN relaxation of the stack in our DFT code, 10 runs (251 atoms): 214 to 502 s each on 16 vCPUs (AMD EPYC, Intel Xeon)."]}